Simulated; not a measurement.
{"formula": "IrI3", "space_group": "C2/m", "property": "orbital make-up of the electronic states", "method": {"name": "r²SCAN+rVV10, with Löwdin's projections of the states", "program": "our DFT code", "known_error": "In our tests on 61 crystals, our DFT code and VASP agreed within 0.05 eV on a centre and 1 point on a share nine times in ten, but another choice of orbitals often changes a share by 10 to 60% of itself, and typically moves a centre by 0.1 eV, or by 0.3 for an early metal's d and 0.7 for a metal's p."}, "notes": ["Our DFT code projects the states on free atoms' orbitals, made orthogonal by Löwdin's method, and our own script averages over energy, so counts and shares are approximate.", "A shell's centre is the mean energy of the middle 80% of its filled states, over all its element's atoms, and its marks are the means around their 10% and 90% points. Its count includes its share of the bonds, so a formally empty shell has one too.", "Energies are from the valence-band top, and states are counted down to −12 eV, or −17 for I 5p. A shell may have gaps between its marks, so its centre is a mean and needn't be a level. Weight in a distant band can pull a mark far out, and the centre too.", "The shares of the highest filled and the lowest empty state are means over any states that are degenerate with them. Those within 0.3 eV can differ, since a flatter band nearby can outweigh that state.", "The rest of the states lies in shells that aren't named, such as most elements' outer s, or in no orbital, as between the atoms. Most metals' empty p shells aren't projected on, so their neighbours' counts and shares take in part of that weight.", "These states are calculated without spin–orbit coupling, which would split I 5p and Ir 5d.", "The remaining notes are on the crystal's structure and ground state.", "In our tests on compounds of Rh, Ir, Pd, Pt or Au with oxygen or a halogen, the gap in r²SCAN+rVV10 was typically 30 to 50% narrower than HSE06's, which may itself be too wide."], "values": {"filled_shells": {"Ir 5d": {"electrons_per_atom": 7.8, "centre_eV": -2.54, "lower_mark_eV": -4.7, "upper_mark_eV": -0.5}, "I 5p": {"electrons_per_atom": 5.1, "centre_eV": -2.94, "lower_mark_eV": -5.2, "upper_mark_eV": -0.6}}, "shares_within_0.3_eV_of_the_valence_band_top_percent": {"I 5p": 60, "Ir 5d": 39, "the rest": 1}, "shares_within_0.3_eV_of_the_conduction_band_bottom_percent": {"I 5p": 46, "Ir 5d": 45, "the rest": 8}, "shares_of_the_highest_filled_state_percent": {"I 5p": 57, "Ir 5d": 42, "the rest": 1}, "shares_of_the_lowest_empty_state_percent": {"Ir 5d": 45, "I 5p": 44, "the rest": 11}}, "structure": {"cell": {"a": 6.824, "b": 11.822, "c": 6.833, "beta": 108.02}, "sites": [["Ir", "4g", 0, 0.1666, 0], ["I", "4i", 0.2184, 0, 0.232], ["I", "8j", 0.247, 0.3238, 0.2296]], "relaxed_in": "r²SCAN+rVV10", "starting_structure": "a calculated one from the Materials Project"}, "ground_state": {"method": "r²SCAN+rVV10", "program": "our DFT code", "energy_above_hull_meV_per_atom": 0, "magnetic_order": "none"}, "run_times": {"this_property": ["Our DFT code, r²SCAN+rVV10 single point with density of states (8 atoms, 100 k-points, 900-point k-mesh for the density of states): 24 s on 16 vCPUs (AMD EPYC)."]}}